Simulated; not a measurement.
{"formula": "C8H7BaNO5", "space_group": "P-1", "property": "orbital make-up of the electronic states", "method": {"name": "r²SCAN+rVV10, with Löwdin's projections of the states", "program": "our DFT code", "known_error": "In our tests on 61 crystals, our DFT code and VASP agreed within 0.05 eV on a centre and 1 point on a share nine times in ten, but another choice of orbitals often changes a share by 10 to 60% of itself, and typically moves a centre by 0.1 eV, or by 0.3 for an early metal's d and 0.7 for a metal's p."}, "notes": ["Our DFT code projects the states on free atoms' orbitals, made orthogonal by Löwdin's method, and our own script averages over energy, so counts and shares are approximate.", "A shell's centre is the mean energy of the middle 80% of its filled states, over all its element's atoms, and its marks are the means around their 10% and 90% points. Its count includes its share of the bonds, so a formally empty shell has one too.", "What a shell has below the lowest energy that is counted, as in the 2s bands of N, O and F, is left out, so its count can be short.", "Energies are from the valence-band top, and states are counted down to −12 eV, or −17 for Ba 5p. A shell may have gaps between its marks, so its centre is a mean and needn't be a level. Weight in a distant band can pull a mark far out, and the centre too.", "The shares of the highest filled and the lowest empty state are means over any states that are degenerate with them. Those within 0.3 eV can differ, since a flatter band nearby can outweigh that state.", "The rest of the states lies in shells that aren't named, such as most elements' outer s, or in no orbital, as between the atoms. Most metals' empty p shells aren't projected on, so their neighbours' counts and shares take in part of that weight.", "The empty d shell of Ba is projected on for the shares, and not for the counts.", "The d shell of Ba is wide enough to take in part of the neighbours' states, so its weight in the filled states can be too high.", "These states are calculated without spin–orbit coupling, which would split Ba 5p.", "The remaining notes are on the crystal's structure and ground state.", "The gap in r²SCAN+rVV10 is typically 20 to 30% too narrow, by our tests."], "structure": {"cell": {"a": 7.531, "b": 7.895, "c": 8.303, "alpha": 79.67, "beta": 65.43, "gamma": 84.99}, "sites": [["Ba", "2i", 0.0456, 0.1001, 0.2136], ["C", "2i", 0.2032, 0.7262, 0.3374], ["C", "2i", 0.2418, 0.4801, 0.5582], ["C", "2i", 0.2542, 0.2337, 0.792], ["C", "2i", 0.2578, 0.5427, 0.3851], ["C", "2i", 0.2818, 0.3071, 0.6038], ["C", "2i", 0.3246, 0.435, 0.2552], ["C", "2i", 0.344, 0.1989, 0.4748], ["C", "2i", 0.3744, 0.2631, 0.2971], ["O", "2i", 0.1449, 0.8236, 0.4555], ["O", "2i", 0.1743, 0.6667, 0.9074], ["O", "2i", 0.2151, 0.0737, 0.8433], ["O", "2i", 0.2164, 0.778, 0.1795], ["O", "2i", 0.2681, 0.3279, 0.8927], ["N", "2i", 0.4387, 0.154, 0.1686], ["H", "2i", 0.21, 0.545, 0.9001], ["H", "2i", 0.1965, 0.5653, 0.6567], ["H", "2i", 0.1906, 0.6926, 1.0113], ["H", "2i", 0.3425, 0.4855, 0.1192], ["H", "2i", 0.3731, 0.0637, 0.5108], ["H", "2i", 0.4674, 0.94, 0.8125], ["H", "2i", 0.4987, 0.7835, 0.9594]], "relaxed_in": "r²SCAN+rVV10", "starting_structure": "a measured one from the Crystallography Open Database"}, "values": {"filled_shells": {"Ba 5p": {"electrons_per_atom": 6.0, "centre_eV": -10.93, "lower_mark_eV": -11.3, "upper_mark_eV": -9.1}, "C 2p": {"electrons_per_atom": 2.5, "centre_eV": -5.13, "lower_mark_eV": -9.9, "upper_mark_eV": -1.0}, "O 2p": {"electrons_per_atom": 4.9, "centre_eV": -3.37, "lower_mark_eV": -7.4, "upper_mark_eV": -1.1}, "N 2p": {"electrons_per_atom": 4.1, "centre_eV": -5.07, "lower_mark_eV": -9.0, "upper_mark_eV": -0.3}, "H 1s": {"electrons_per_atom": 0.5, "centre_eV": -6.49, "lower_mark_eV": -9.7, "upper_mark_eV": -3.7}}, "shares_within_0.3_eV_of_the_valence_band_top_percent": {"C 2p": 60, "N 2p": 30, "O 2p": 5, "Ba 5d": 2, "the rest": 3}, "shares_within_0.3_eV_of_the_conduction_band_bottom_percent": {"C 2p": 76, "O 2p": 15, "Ba 5d": 4, "H 1s": 1, "the rest": 4}, "shares_of_the_highest_filled_state_percent": {"C 2p": 63, "N 2p": 29, "O 2p": 4, "Ba 5d": 1, "the rest": 3}, "shares_of_the_lowest_empty_state_percent": {"C 2p": 73, "O 2p": 14, "Ba 5d": 5, "H 1s": 1, "the rest": 6}}, "ground_state": {"method": "r²SCAN+rVV10", "program": "our DFT code", "energy_above_hull_meV_per_atom": 126, "magnetic_order": "none"}, "notes_on_the_results": {"notes": ["The highest energy at which Ba 5p holds most of the states is −10.69 eV, with no empty range between that and the next filled states."]}, "run_times": {"this_property": ["Our DFT code, r²SCAN+rVV10 single point with density of states, 2 runs (44 atoms, 4×4×4 k-mesh, 448-point k-mesh for the density of states): 1.9 min each on 16 vCPUs (AMD EPYC).", "Of these, the runs added for the analysis of the shells (methods run: r²SCAN+rVV10) used 31 vCPU-minutes.", "Of these, the runs added for the analysis of the band edges (methods run: r²SCAN+rVV10) used 31 vCPU-minutes.", "A calculation may also rest on runs that weren't added for it."]}}